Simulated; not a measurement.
{"formula": "HfZrFe2", "space_group": "Fm-3m", "property": "magnetic ground state among collinear orders", "method": {"name": "r²SCAN", "program": "dft", "known_error": "On metals of V to Ni other than oxides and halides in our tests, it told rightly whether a magnet has a net moment or is an antiferromagnet in 82 of 96, made strong magnets' net moments 14% too large on average, and gave moments to 13 of 22 that have no magnetic order. Its competing phases and elements may have used any of our builds. Put on one zero, their energies agreed within 0.13 meV per atom in nine of ten, but about one magnetic run in fifty ended in another state."}, "notes": ["The moments are spins alone, and a site's is that within a sphere whose radius is about 0.4 of its atom's shortest bond.", "The values with spin–orbit coupling rest on a further run, with no atom moved and the spins started along c. All the others leave it out.", "r²SCAN puts the magnetic metals Cr, Fe and Co too low in energy beside many of their compounds, so one that has been made can seem unstable, most of all where that element is among its competing phases.", "Plain r²SCAN's moments in the antiferromagnetic metals that we tested were about right where the measured ones are large, but 1 to 2 μB too high where those are about 2 μB or less. Plain r²SCAN also gives moments, small or large, to many metals that have no magnetic order."], "caution": "Some of these results are doubtful; see the notes after them.", "structure": {"cell": {"a": 6.319}, "sites": [["Hf", "4a", 0, 0, 0], ["Zr", "4b", 0.5, 0.5, 0.5], ["Fe", "8c", 0.25, 0.25, 0.25]], "relaxed_in": "r²SCAN", "starting_structure": "a calculated one from the Materials Project"}, "values": {"magnetic_order": "antiferromagnetic", "kind_of_order_is_decided_in_this_method": true, "net_moment_μB_per_formula_unit": 0.0, "site_moments_μB": {"Fe": [1.25, -1.25]}, "with_spin_orbit": {"sizes_of_spin_moments_μB": {"Fe": 1.23}}, "without_it_on_the_same_k_points": {"sizes_of_spin_moments_μB": {"Fe": 1.23}}, "list_of_orders": [{"order": "the ground state's order (spins opposed in 1/3 of the Fe–Fe pairs at 3.15 Å)", "energy_meV_per_magnetic_atom": -40}, {"order": "spins opposed in 2/3 of the Fe–Fe pairs at 3.15 Å (0.4 μB on Fe)", "energy_meV_per_magnetic_atom": -0.1}, {"order": "parallel spins (0.3 μB on Zr and 0.7 μB on Fe)", "energy_meV_per_magnetic_atom": 0}]}, "ground_state": {"method": "r²SCAN", "program": "dft", "energy_above_hull_meV_per_atom": 117}, "notes_on_the_results": {"notes": ["By their coarse meshes of k-points, the list's energies can be several meV off.", "Spins are opposed in 1/3 of the Fe–Fe pairs at 3.16 Å and in 2/3 at 4.47 Å. The spins form alternating (100) layers, 3.2 Å apart.", "This is the lowest state found from 13 collinear starts. The list's distances and energies, per Fe, are from rougher runs with fewer k-points, on the structure relaxed from parallel spins. With the two compared states relaxed and with the full k-points, this state lies 38 meV per Fe below the state whose large Fe spins are parallel. The list leaves out the state without moments, which lies at +8.4.", "In its magnetic order, a distortion strains the crystal by up to 1.0%, which is averaged out in the structure that is given."]}}